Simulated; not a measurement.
{"formula": "SrCa2RhO5", "space_group": "Immm", "property": "magnetic ground state among collinear orders", "method": {"name": "r²SCAN", "program": "dft", "known_error": "On insulators without a U in our tests, it told rightly whether a magnet has a net moment or is an antiferromagnet in 124 of 135, missed measured ordered moments by 0.4 μB on average, and gave an order to 9 of 22 that really have none. Its competing phases and elements may have used one too. Put on one zero, their energies agreed within 0.13 meV per atom in nine of ten, but about one magnetic run in fifty ended in another state."}, "notes": ["The moments are spins alone, and a site's is that within a sphere whose radius is about 0.4 of its atom's shortest bond. That holds only a third to three quarters of a 4d or 5d ion's spin.", "A label such as O1 counts that element's sites, in the structure's order."], "caution": "Some of these results are doubtful; see the notes after them.", "values": {"magnetic_order": "antiferromagnetic", "kind_of_order_is_decided_in_this_method": true, "net_moment_μB_per_formula_unit": 0.0, "site_moments_μB": {"Rh": [0.4, -0.4], "O1": [0.28, -0.28, 0.0]}, "list_of_orders": [{"order": "the ground state's order (spins opposed in half of the Rh–Rh pairs at 3.73 Å, half at 5.70 Å and 1/4 at 6.58 Å)", "energy_meV_per_magnetic_atom": -7.5}, {"order": "spins opposed in half of the Rh–Rh pairs at 3.73 Å, all at 5.70 Å and half at 6.58 Å", "energy_meV_per_magnetic_atom": -7.3}, {"order": "spins opposed in half of the Rh–Rh pairs at 3.73 Å, none at 5.70 Å and 1/4 at 6.58 Å", "energy_meV_per_magnetic_atom": -7.2}, {"order": "spins opposed in half of the Rh–Rh pairs at 3.73 Å, half at 5.70 Å and half at 6.58 Å", "energy_meV_per_magnetic_atom": -7.1}, {"order": "parallel spins (0.5 μB on Rh)", "energy_meV_per_magnetic_atom": 0}]}, "structure": {"cell": {"a": 3.717, "b": 5.712, "c": 11.269}, "sites": [["Sr", "2a", 0, 0, 0], ["Ca", "4j", 0.5, 0, 0.2865], ["Rh", "2c", 0.5, 0.5, 0], ["O", "2d", 0.5, 0, 0.5], ["O", "8l", 0, 0.2428, 0.3678]], "relaxed_in": "r²SCAN", "starting_structure": "a calculated one from the Alexandria database"}, "ground_state": {"method": "r²SCAN", "program": "dft", "energy_above_hull_meV_per_atom": 39}, "notes_on_the_results": {"notes": ["By their coarse meshes of k-points, the list's energies can be several meV off.", "Spins are opposed in half of the Rh–Rh pairs at 3.72 Å. The spins form (110) layers 3.1 Å apart, two up and two down. The pairs that O bridges at over 140° are Rh–O–Rh at 3.72 Å (180°), half opposed.", "This is the lowest state found from 12 collinear starts. The list's distances and energies, per Rh, are from rougher runs with fewer k-points, on the structure relaxed from parallel spins. With the two compared states relaxed and with the full k-points, this state lies 14.5 meV per Rh below parallel spins. The list leaves out further states, from −6.6 up. In the list, the state at 0 is a metal.", "In its magnetic order, a distortion shifts atoms by up to 0.03 Å, which is averaged out in the structure that is given. Before that averaging, Rh has 6 O (1 at 1.84, 1 at 1.87 and 4 at 2.04 Å).", "Without a U, the gap in r²SCAN of a compound with moments on an open d shell can be several times too narrow.", "The ground state leaves out spin–orbit coupling, which is strong on Rh, and can change or remove the moments, and with them the order and any gap."]}}